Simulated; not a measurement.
{"formula": "La3ZnAl3", "space_group": "C2/m", "property": "magnetic ground state among collinear orders", "method": {"name": "r²SCAN", "program": "dft", "known_error": "On metals with no moment on V to Ni or in an f shell in our tests, it told rightly whether a magnet has a net moment or is an antiferromagnet in 4 of 7, gave moments to 7 of 18 that have no magnetic order, and made weak magnets' moments several times too large. Its competing phases and elements may have used any of our builds. Put on one zero, their energies agreed within 0.13 meV per atom in nine of ten, but about one magnetic run in fifty ended in another state."}, "notes": ["The moments are spins alone, and a site's is that within a sphere whose radius is about 0.4 of its atom's shortest bond.", "A label such as La1 counts that element's sites, in the structure's order.", "The polarisation is averaged over about 0.1 eV."], "caution": "Some of these results are doubtful; see the notes after them.", "values": {"magnetic_order": "ferromagnetic", "kind_of_order_is_decided_in_this_method": false, "net_moment_μB_per_formula_unit": 0.41, "magnetisation_T": 0.025, "site_moments_μB": {"La1": 0.05, "La2": 0.09}, "spin_polarisation_at_fermi_level_percent": 23, "list_of_orders": [{"order": "parallel spins", "energy_meV_per_magnetic_atom": 0}, {"order": "no moments", "energy_meV_per_magnetic_atom": 5.7}]}, "structure": {"cell": {"a": 11.202, "b": 4.718, "c": 15.455, "beta": 113.55}, "sites": [["La", "4i", 0.0384, 0, 0.2806], ["La", "4i", 0.1781, 0, 0.5863], ["La", "4i", 0.3347, 0, 0.8863], ["Zn", "4i", 0.3599, 0, 0.1039], ["Al", "4i", 0.0893, 0, 0.9586], ["Al", "4i", 0.3258, 0, 0.2622], ["Al", "4i", 0.4653, 0, 0.5721]], "relaxed_in": "r²SCAN", "starting_structure": "a calculated one from the Alexandria database"}, "ground_state": {"method": "r²SCAN", "program": "dft", "energy_above_hull_meV_per_atom": 41}, "notes_on_the_results": {"notes": ["By their coarse meshes of k-points, the list's energies can be several meV off.", "The magnetic order is undecided, since a rougher run with opposed spins, which are slight within the atomic spheres, ended near or below parallel spins and wasn't followed up. The values are for the lowest of the other states. DFT often gives a metal weak moments that the real one lacks, so this one's may not be real.", "No state is clearly lower than this one, of those found from seven collinear starts. The list's distances and energies, per magnetic atom, are from rougher runs with fewer k-points, on the structure relaxed from parallel spins. With the full k-points, and relaxed only where that promised a gain, the best other state lies 5.5 meV per magnetic atom higher. One rougher run, whose opposed spins are slight within the atomic spheres, ended 2.7 meV per magnetic atom above parallel spins, and isn't counted among the other states. So parallel spins may lead by less or not at all. The atoms that count as magnetic here are 2/3 of the La."]}}